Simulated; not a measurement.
{"formula": "Rh5AuZn6", "space_group": "Immm", "property": "relaxed structure and formation energy", "method": {"name": "r²SCAN", "program": "dft", "known_error": "On alloys and other crystals with few anions or none in our tests, it missed measured formation enthalpies by 0.05 eV per atom and volumes by 1.5% on average. Its competing phases and elements may have used any of our builds. Put on one zero, their energies agreed within 0.13 meV per atom in nine of ten, but about one magnetic run in fifty ended in another state."}, "notes": ["A learned potential took the relaxation's first steps, and DFT finished it. No distortion of lower symmetry was looked for, except any that an order of spins or orbitals brings, so the crystal may be unstable against one.", "The values with spin–orbit coupling rest on a further run, with no atom moved. All the others leave it out.", "The hull is built from a list of measured and predicted phases of these elements, in the same method. Most of those were relaxed by a learned potential and then loosely by DFT, which in a few left the potential's cell as it was.", "In our tests the cohesive energies of 22 transition metals missed by 0.4 eV per atom on average, and a compound carries its elements' errors in proportion.", "The states at the Fermi level are averaged over about 0.1 eV.", "A label such as Rh1 counts that element's sites, in the structure's order.", "The formation energy is relative to fcc Rh, fcc Au and hcp Zn.", "Our list of phases has no other structure of this formula, so none was compared."], "values": {"formation_energy_eV_per_atom": -0.444, "energy_above_hull_meV_per_atom": 0, "cohesive_energy_eV_per_atom": 3.73, "band_gap_eV": 0.0, "states_at_fermi_level_per_eV_per_atom": 0.37, "unenhanced_sommerfeld_coefficient_mJ_per_K2_per_mol_of_atoms": 0.88, "density_g_per_cm3": 11.24, "volume_Å3_per_atom": 13.58, "magnetic_order": "none", "formation_energy_with_spin_orbit_eV_per_atom": -0.445, "band_gap_with_spin_orbit_eV": 0.0, "states_at_fermi_level_with_spin_orbit_per_eV_per_atom": 0.37, "dimensions_of_bonding": 3, "is_polar": false, "nearest_neighbours_Å": {"Rh–Zn": 2.55, "Au–Zn": 2.65}, "neighbours": {"Rh1": "8 Zn (4 at 2.55 and 4 at 2.62 Å), 4 Rh at 3.01 Å and 2 Au at 3.02 Å", "Rh2": "8 Zn (2 at 2.59, 2 at 2.60 and 4 at 2.63 Å), 2 Au at 2.95 Å and 4 Rh at 3.03 Å", "Rh3": "8 Zn (4 at 2.57 and 4 at 2.58 Å) and 6 Rh (2 at 3.01 and 4 at 3.03 Å)", "Au": "8 Zn (4 at 2.65 and 4 at 2.67 Å) and 6 Rh (4 at 2.95 and 2 at 3.02 Å)", "Zn1": "6 Rh (2 at 2.55, 2 at 2.57 and 2 at 2.60 Å), 2 Au at 2.65 Å and 5 Zn (1 at 2.85 and 4 at 3.04 Å)", "Zn2": "7 Rh at 2.57 to 2.63 Å, 1 Au at 2.67 Å and 6 Zn at 2.92 to 3.11 Å"}, "lowest_mixture_of_other_formulas": [{"formula": "RhZn", "space_group": "Pm-3m", "share_of_atoms": 0.5, "formation_energy_eV_per_atom": -0.436, "structure_is_from": "the Materials Project"}, {"formula": "Rh2AuZn3", "space_group": "Cmmm", "share_of_atoms": 0.5, "formation_energy_eV_per_atom": -0.436, "structure_is_by_analogy": true}], "energy_above_that_mixture_meV_per_atom": -7}, "structure": {"cell": {"a": 4.239, "b": 6.048, "c": 12.716}, "sites": [["Rh", "2a", 0, 0, 0], ["Rh", "4i", 0, 0, 0.3389], ["Rh", "4j", 0.5, 0, 0.1686], ["Au", "2d", 0.5, 0, 0.5], ["Zn", "4h", 0, 0.2643, 0.5], ["Zn", "8l", 0, 0.2425, 0.1708]], "relaxed_in": "r²SCAN", "before_relaxation": {"source": "a calculated one from the Alexandria database", "space_group": "Immm", "cell": {"a": 4.283, "b": 6.137, "c": 12.88}, "sites": [["Rh", "2a", 0, 0, 0], ["Rh", "4i", 0, 0, 0.3391], ["Rh", "4j", 0.5, 0, 0.1682], ["Au", "2d", 0.5, 0, 0.5], ["Zn", "4h", 0, 0.2639, 0.5], ["Zn", "8l", 0, 0.2428, 0.1711]]}}, "notes_on_the_results": {"notes": ["The relaxed crystal is itself among the listed phases, one from Alexandria.", "No lower state came from starting with parallel spins."]}, "run_times": {"relaxation_and_ground_state": ["The learned potential PET-MAD, first guess at the structure, which DFT may not use (12 atoms): 16 s on 4 vCPUs (AMD EPYC).", "r²SCAN single point, 5 runs (12 atoms): from 15 s (192 k-points, light settings) to 35 s (192 k-points, spin-polarised, light settings) on 4 vCPUs, summing to 2.0 min.", "r²SCAN relaxation (12 atoms, 243 k-points, 4 steps): 11 s on 16 vCPUs (AMD EPYC).", "r²SCAN single point with band energies (12 atoms, 243 k-points, bands at 210 k-points): 11 s on 16 vCPUs (AMD EPYC).", "r²SCAN single point with density of states (12 atoms, 135 k-points, 1,080-point k-mesh for the density of states): 14 s on 16 vCPUs (AMD EPYC).", "r²SCAN+SOC single point with density of states (12 atoms, 135 k-points, 1,080-point k-mesh for the density of states): 34 s on 16 vCPUs (AMD EPYC).", "Together these used 28 vCPU-minutes."]}}